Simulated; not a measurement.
{"formula": "Sc2MgPd4Ga", "space_group": "R-3m", "property": "relaxed structure and formation energy", "method": {"name": "r²SCAN", "program": "dft", "known_error": "On alloys and other crystals with few anions or none in our tests, it missed measured formation enthalpies by 0.05 eV per atom and volumes by 1.5% on average. Its competing phases and elements may have used any of our builds. Put on one zero, their energies agreed within 0.13 meV per atom in nine of ten, but about one magnetic run in fifty ended in another state."}, "notes": ["A learned potential took the relaxation's first steps, and DFT finished it. No distortion of lower symmetry was looked for, except any that an order of spins or orbitals brings, so the crystal may be unstable against one.", "The hull is built from a list of measured and predicted phases of these elements, in the same method. Most of those were relaxed by a learned potential and then loosely by DFT, which in a few left the potential's cell as it was.", "In our tests the cohesive energies of 22 transition metals missed by 0.4 eV per atom on average, and a compound carries its elements' errors in proportion.", "The states at the Fermi level are averaged over about 0.1 eV.", "A label such as Pd1 counts that element's sites, in the structure's order.", "The formation energy is relative to hcp Sc (ferromagnetic in r²SCAN, unlike the real metal; the moments lower that metal by about 40 meV per Sc atom), hcp Mg, fcc Pd (ferromagnetic in r²SCAN, unlike the real metal; the moments lower that metal by about 10 meV per Pd atom) and α-Ga.", "Our list of phases has no other structure of this formula, so none was compared."], "values": {"formation_energy_eV_per_atom": -0.855, "energy_above_hull_meV_per_atom": 11, "cohesive_energy_eV_per_atom": 4.48, "band_gap_eV": 0.0, "states_at_fermi_level_per_eV_per_atom": 0.51, "unenhanced_sommerfeld_coefficient_mJ_per_K2_per_mol_of_atoms": 1.2, "density_g_per_cm3": 7.74, "volume_Å3_per_atom": 16.35, "magnetic_order": "none", "dimensions_of_bonding": 3, "is_polar": false, "nearest_neighbours_Å": {"Sc–Pd": 2.71, "Pd–Ga": 2.74, "Mg–Pd": 2.78}, "neighbours": {"Sc": "8 Pd (1 at 2.71, 6 at 2.77 and 1 at 2.84 Å), 3 Ga at 3.18 Å and 3 Mg at 3.22 Å", "Mg": "8 Pd (6 at 2.78 and 2 at 2.79 Å) and 6 Sc at 3.22 Å", "Pd1": "4 Sc (1 at 2.71 and 3 at 2.77 Å), 3 Ga at 2.76 Å, 1 Mg at 2.79 Å and 6 Pd (3 at 3.17 and 3 at 3.19 Å)", "Pd2": "1 Ga at 2.74 Å, 4 Sc (3 at 2.77 and 1 at 2.84 Å), 3 Mg at 2.78 Å and 6 Pd (3 at 3.19 and 3 at 3.24 Å)", "Ga": "8 Pd (2 at 2.74 and 6 at 2.76 Å) and 6 Sc at 3.18 Å"}, "lowest_mixture_of_other_formulas": [{"formula": "Sc2MgPd5", "space_group": "Pbam", "share_of_atoms": 0.5, "formation_energy_eV_per_atom": -0.883, "structure_is_by_analogy": true}, {"formula": "ScPdGa", "space_group": "Pnma", "share_of_atoms": 0.375, "formation_energy_eV_per_atom": -0.892, "structure_is_from": "the Materials Project"}, {"formula": "MgPd", "space_group": "Pm-3m", "share_of_atoms": 0.125, "formation_energy_eV_per_atom": -0.717, "structure_is_from": "the Materials Project"}], "energy_above_that_mixture_meV_per_atom": 11}, "structure": {"cell": {"a": 4.522, "c": 22.156}, "sites": [["Sc", "6c", 0, 0, 0.2483], ["Mg", "3a", 0, 0, 0], ["Pd", "6c", 0, 0, 0.1261], ["Pd", "6c", 0, 0, 0.3765], ["Ga", "3b", 0, 0, 0.5]], "relaxed_in": "r²SCAN", "before_relaxation": {"source": "a calculated one from the Alexandria database", "space_group": "R-3m", "cell": {"a": 4.548, "c": 22.395}, "sites": [["Sc", "6c", 0, 0, 0.2487], ["Mg", "3a", 0, 0, 0], ["Pd", "6c", 0, 0, 0.1264], ["Pd", "6c", 0, 0, 0.3761], ["Ga", "3b", 0, 0, 0.5]]}}, "notes_on_the_results": {"notes": ["No lower state came from starting with parallel or opposed spins."]}, "run_times": {"relaxation_and_ground_state": ["The learned potential PET-MAD, first guess at the structure, which DFT may not use (8 atoms): 16 s on 4 vCPUs (AMD EPYC).", "r²SCAN single point, 9 runs: from 8 s (8 atoms, 64 k-points, spin-polarised) to 27 s (16 atoms, 128 k-points, spin-polarised, light settings) on 4 vCPUs (AMD EPYC), summing to 2.3 min.", "r²SCAN single point, 2 runs (16 atoms, 128 k-points, spin-polarised, light settings): 10 to 18 s each on 16 vCPUs (AMD EPYC).", "r²SCAN relaxation (8 atoms, 256 k-points, 4 steps): 13 s on 4 vCPUs (AMD EPYC).", "r²SCAN relaxation (8 atoms, 864 k-points, 4 steps): 12 s on 16 vCPUs (AMD EPYC).", "r²SCAN single point with band energies (8 atoms, 392 k-points, bands at 180 k-points): 9 s on 16 vCPUs (AMD EPYC).", "Together these used 24 vCPU-minutes."]}}